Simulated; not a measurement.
{"what": "Modifying a surface, as before an etch: N replaced by O, on bare NbN(100)", "coverage": "6 exchanges in the cell, which is 7.7 per nm², or 3/4 for each (1×1) cell of the unreconstructed face", "series": "The coverage changes, through 1, 2, 4, 6 and 8 in the cell.", "method": "Plane-wave PAW DFT in our DFT code, with a smooth cutoff centred on 570 eV, a shifted 4×4 mesh, a dipole correction, and Gaussian smearing of 0.2 eV, extrapolated to zero. Slabs and gases were relaxed in r²SCAN+rVV10. RPBE and rev-vdW-DF2 are single points on the r²SCAN+rVV10 structures and lattice, and of those only rev-vdW-DF2 has dispersion. The cell keeps the untreated lattice, so a modified layer can be strained. Energies have no zero-point, thermal or spin–orbit terms, and none is a barrier. Each slab's energy had a search for lower electronic states, spin-polarised ones included. Each gas is the lowest of a few shapes, in each functional's own lowest spin, which needn't be the measured ground state.", "starting_surface": "Nb₃₂N₃₂, over 77.5 Å². The slab was cut from the bulk crystal, with 4 atomic layers. The lowest 2 are held at the bulk's places.", "search": "Basin hopping with short anneals, on the learned potentials PET-MAD-XS and PET-MAD-S (1.6), which have no spin, tried 9,082 structures, with the added atoms on the surface, in its bonds and beneath it. From the lowest, 400 more were tried on another learned potential. The lowest structures on like materials and at a neighbouring coverage (after a further search) were also tried here, first on a learned potential. The structure shown was missed by this coverage's own search, and found by a further search from a neighbouring coverage's lowest. The surface's own atoms could move, but none was added or lost beyond the exchange, which fixes only the net composition. A structure didn't count if a molecule had come off, if two like added atoms had bonded, if one lay among the held atoms, or if it stood over 6 Å above the starting top. DFT calculated 20 of them and relaxed 6, with PET-MAD-S choosing the optimiser's steps. DFT ranked them without spin, apart from the few that had a search for lower states, and then tried 11 of the others again with spin. The lowest in this cell needn't be the real surface's form, nor one that it can reach.", "known_errors": "This surface's values haven't been checked against measurements. On elemental metals, r²SCAN+rVV10 overbound 14 measured adatoms by a mean 12% of their bonds (0.41 eV), and RPBE erred by 5%. Against nine measured enthalpies of reactions among main-group gases, the bare electronic energies were off by a mean 2% (0.16 eV) in r²SCAN+rVV10, 8% in RPBE, 5% in rev-vdW-DF2 and 2% in HSE06. Against four of tungsten's fluorides, which also lack spin–orbit coupling, r²SCAN+rVV10 overbound by a mean 7% (0.9 eV). Removal energies haven't been checked against measurements, and aren't etch rates. They can jump by several eV between coverages, with how well the hole heals. Of about 1,600 whose remaining atoms another calculation also reached, a fifth were over 10% lower with the rest in its lowest known form. RPBE's removal energies can be far below the others'. In one test each on Si, TiN and HfO₂, relaxing the slabs in RPBE at its own volume raised them by 1, 5 and 19% (up to 0.65 eV), which closed under a fifth of that difference. A second search, twice as hard and from another seed, ended over 0.05 eV a cell above or below the first in 3 of 78 plain overlayers, and in 33 of 76 rebuilt layers. Those 33 differed by a median 3% of the mean reaction energy (0.04 eV), and four by over 10%. On the same structures and one k-point, VASP differed from our DFT code by a mean 0.7% in both 173 reaction energies (0.01 eV) and 100 removal energies (0.03 eV). Lower structures can still have been missed. A rebuilt layer's shift of levels depends on the structure that its search ended in, which all the methods share. In 76 such layers a second search moved it by a mean 22% (0.24 eV) in r²SCAN+rVV10, and by up to 2 eV, with a change of sign. It moved 78 plain overlayers' shifts by a mean 4%, and seven of those by 0.05 to 0.5 eV.", "lowest_structure_in_r²SCAN+rVV10": "Back bonds broken in the cell, besides those of the atoms that were exchanged: 2. Added atoms that lie beneath a neighbour: 0. Atoms other than H, N, O, S and halogens that lie over 1.2 Å from the starting places that they best match: 1 Nb (up to 3.3 Å; 1 lifted by over 1.5 Å, and at most 2.1).", "reaction_energies_eV (negative is downhill)": [{"reaction": "N(surface) + H₂O(g) + 1/2 H₂(g) → O(surface) + NH₃(g)", "mean_from_the_starting_surface": {"r²SCAN+rVV10": -0.56, "RPBE": -0.65, "rev-vdW-DF2": -0.37}, "methods_on_its_sign": "they agree", "mean_from_4_to_6_in_the_cell": {"r²SCAN+rVV10": -0.71, "RPBE": -0.89, "rev-vdW-DF2": -0.68}}, {"reaction": "N(surface) + 1/2 O₂(g) → O(surface) + 1/2 N₂(g)", "mean_from_the_starting_surface": {"r²SCAN+rVV10": -2.05, "RPBE": -2.2, "rev-vdW-DF2": -1.95}, "methods_on_its_sign": "they agree"}], "taking_off_an_atom": {"about": "The energy to take one atom of the surface into the gas, alone or with ligands from within 5 Å. PET-MAD-S ranked up to 12 unlike atoms that have enough within that reach, mostly with only their own and the nearest others, and DFT relaxed what the easiest of those left behind. That had no further search, so each value is an upper bound on its reaction's energy in this cell. A lone atom was taken from a modified site. Bonds and moves are net changes, since a like atom can drop into the hole. Only these products were tried.", "from_this_surface": [{"leaves_as": "Nb(g)", "its_unpaired_electrons_in_r²SCAN+rVV10": 5, "energy_eV": {"r²SCAN+rVV10": 7.93, "RPBE": 7.09, "rev-vdW-DF2": 8.57}, "methods_on_the_sign": "they agree", "bonds_cut": {"Nb–N": 4, "Nb–O": 1}, "atoms_tried": 8, "largest_move_of_the_rest_Å": 0.23}, {"leaves_as": "NbO₂(g)", "its_unpaired_electrons_in_r²SCAN+rVV10": 1, "energy_eV": {"r²SCAN+rVV10": 7.5, "RPBE": 5.56, "rev-vdW-DF2": 6.89}, "methods_on_the_sign": "they agree", "bonds_cut": {"Nb–N": 1, "Nb–O": 3}, "its_ligands": "It had 2 of its 2 ligands already.", "atoms_tried": 8, "largest_move_of_the_rest_Å": 0.39}, {"leaves_as": "NO(g)", "its_unpaired_electrons_in_r²SCAN+rVV10": 1, "energy_eV": {"r²SCAN+rVV10": 9.05, "RPBE": 7.61, "rev-vdW-DF2": 8.55}, "methods_on_the_sign": "they agree", "bonds_cut": {"Nb–N": 5, "Nb–O": 2}, "its_ligands": "It had none of its 1 ligand, and took 1 from other atoms.", "atoms_tried": 5, "largest_move_of_the_rest_Å": 0.49, "doubts": ["Some of these results are doubtful; see the notes after them."], "notes_on_the_results": {"doubts": ["It's magnetic in r²SCAN+rVV10 (0.8 μB over all atoms) but hardly or not at all in rev-vdW-DF2, so that may be r²SCAN's known excess of magnetism."]}}], "from_the_starting_surface": [{"leaves_as": "Nb(g)", "its_unpaired_electrons_in_r²SCAN+rVV10": 5, "energy_eV": {"r²SCAN+rVV10": 8.64, "RPBE": 7.92, "rev-vdW-DF2": 9.38}, "methods_on_the_sign": "they agree", "bonds_cut": {"Nb–N": 5}, "atoms_tried": 1, "largest_move_of_the_rest_Å": 0.2}]}, "the_modified_layer": {"about": "All in r²SCAN+rVV10, as means over each group. For the surface's own atoms, two numbers are the values before and after the modification. Bonds are judged by distance. A back bond joins two of the starting surface's atoms, other than H and terminal groups, and counts as broken once it's 25% longer or another atom has gone into it. ICOHP (more negative for a stronger covalent bond, and not a bond energy) and the bond order ICOBI come from our DFT code's own, still provisional projection, and compare only between bonds of the same elements. Bader's charges are left out where their basins are in doubt. Löwdin's depend on the projection, and show only trends.", "added_atoms": [{"atoms": "3 O, bonded to 4 Nb", "height_over_those_Å": 0.55, "Bader_charge_e": -1.33, "Löwdin_charge_e": -0.75, "O–Nb": {"length_Å": 2.217, "range_Å": [2.11, 2.36], "ICOHP_eV": -3.1, "ICOBI": 0.4}}, {"atoms": "3 O, bonded to 2 Nb", "height_over_those_Å": 1.02, "Bader_charge_e": -1.15, "Löwdin_charge_e": -0.67, "O–Nb": {"length_Å": 1.965, "range_Å": [1.87, 2.04], "ICOHP_eV": -5.87, "ICOBI": 0.85}}], "lowest_and_highest_added_atom_over_the_starting_top_Å": [-0.28, 1.91], "mean_distance_to_the_nearest_like_added_atom_Å": {"O": 3.0}, "the_surface's_atoms": [{"atoms": "6 Nb, bonded to 1 O of the added atoms", "rise_Å": -0.01, "Bader_charge_e": [1.7, 1.55], "change_of_Löwdin_charge_e": -0.01, "back_bonds_an_atom": {"before": 5.5, "kept": 3.5, "lost_in_the_exchange": 2.0, "new": {"Nb": 0.2}}, "kept_back_bonds": {"to": "N", "length_Å": [2.212, 2.193], "ICOHP_eV": [-3.39, -3.63], "ICOBI": [0.479, 0.519]}}, {"atoms": "3 Nb, bonded to 2 O of the added atoms", "rise_Å": 0.03, "Bader_charge_e": [1.81, 1.59], "change_of_Löwdin_charge_e": -0.01, "back_bonds_an_atom": {"before": 5.0, "kept": 2.7, "lost_in_the_exchange": 2.3}, "kept_back_bonds": {"to": "N", "length_Å": [2.201, 2.182], "ICOHP_eV": [-3.7, -3.8], "ICOBI": [0.559, 0.563]}}, {"atoms": "1 Nb, bonded to 3 O of the added atoms", "rise_Å": 0.14, "Bader_charge_e": [1.81, 1.87], "change_of_Löwdin_charge_e": 0.06, "back_bonds_an_atom": {"before": 5.0, "kept": 3.0, "lost_in_the_exchange": 2.0}, "kept_back_bonds": {"to": "N", "length_Å": [2.169, 2.187], "ICOHP_eV": [-3.89, -3.45], "ICOBI": [0.595, 0.487]}}, {"atoms": "1 lifted Nb, bonded to 3 O of the added atoms", "rise_Å": 2.12, "Bader_charge_e": [1.81, 2.24], "change_of_Löwdin_charge_e": 0.44, "back_bonds_an_atom": {"before": 5.0, "kept": 1.0, "broken": 2.0, "lost_in_the_exchange": 2.0}, "kept_back_bonds": {"to": "N", "length_Å": [2.234, 1.968], "ICOHP_eV": [-3.49, -5.69], "ICOBI": [0.512, 0.921]}}], "broken_back_bonds_in_the_cell": 2}, "levels_eV": {"work_function_before_and_after": {"r²SCAN+rVV10": [3.18, 3.86], "RPBE": [3.0, 3.7], "rev-vdW-DF2": [3.56, 4.15]}, "its_change": {"r²SCAN+rVV10": 0.68, "RPBE": 0.7, "rev-vdW-DF2": 0.6}}, "other_structures": {"others_that_r²SCAN+rVV10_relaxed_to_within_0.01_to_0.2_eV_a_cell": 1, "some_with_other_sites_or_bonds (which needn't be the next lowest)": [{"r²SCAN+rVV10_energy_above_this_one_eV_a_cell": 0.53, "added_atoms": "3 O bonded to 2 Nb; 2 O bonded to 4 Nb; 1 O bonded to 5 Nb. Broken bonds of the surface's own: 2."}, {"r²SCAN+rVV10_energy_above_this_one_eV_a_cell": 1.1, "added_atoms": "4 O bonded to 5 Nb; 2 O bonded to 1 Nb. Broken bonds of the surface's own: 0."}]}, "structure": {"about": "Relaxed in r²SCAN+rVV10, in Cartesian Å, and without its 32 deepest atoms.", "cell": [[8.805, 0.0, 0.0], [0.0, 8.805, 0.0], [0.0, 0.0, 26.0]], "added": ["O 6.29 2.02 10.67", "O 2.54 2.03 10.66", "O 4.42 4.44 10.62", "O 6.59 4.45 8.51", "O 2.09 8.77 8.50", "O 4.38 6.48 8.48"], "others": ["Nb 4.40 2.57 10.57", "Nb 6.69 1.82 8.77", "N 6.54 8.68 8.68", "Nb 2.30 2.30 8.68", "N 4.50 2.09 8.67", "N 0.01 6.58 8.62", "N 2.13 4.45 8.62", "N 0.00 2.19 8.61", "Nb 4.24 4.32 8.60", "Nb 6.64 6.71 8.40", "Nb 0.04 4.39 8.40", "Nb 8.71 8.76 8.40", "Nb 2.18 6.60 8.36", "Nb 4.35 2.20 6.66", "N 6.58 2.16 6.52", "Nb 6.58 8.68 6.46", "N 2.18 2.14 6.43", "Nb 8.79 2.36 6.41", "Nb 2.27 8.62 6.40", "N 4.41 4.37 6.40", "N 0.04 0.05 6.39", "Nb 4.39 6.63 6.38", "N 4.40 0.01 6.37", "Nb 6.73 4.41 6.37", "Nb 2.10 4.43 6.37", "Nb 0.01 6.56 6.35"]}, "run_times": ["r²SCAN+rVV10 relaxation of the starting surface in our DFT code, with other functionals' single points (64 atoms): 2,398 s on 16 vCPUs (Intel Xeon).", "r²SCAN+rVV10 relaxations of a gas in our DFT code, with other functionals' single points, 8 runs (1 to 4 atoms): 29 to 966 s each on 8 vCPUs (AMD EPYC, Intel Xeon).", "relaxations with the treatment undone, on the learned potential PET-MAD-S (1.6): 61 s on 32 vCPUs (AMD EPYC 9755).", "r²SCAN+rVV10 relaxations of the surfaces that products leave behind, in our DFT code, with other functionals' single points, 2 runs (62 to 63 atoms): 1,122 to 4,871 s each on 32 vCPUs (AMD EPYC 9755, Intel Xeon 6975P-C).", "basin hopping on the learned potentials PET-MAD-XS and PET-MAD-S (1.6), 3 runs (64 atoms): 478 to 810 s each on 16 vCPUs (AMD EPYC, Intel Xeon).", "random changes to structures, with no calculation, 2 runs: 5 to 6 s each on 4 vCPUs (AMD EPYC).", "relaxations with a learned potential, and not DFT, 5 runs (64 atoms): 1 to 18 s each on one shared H100.", "r²SCAN+rVV10 relaxations of a coverage's candidates in our DFT code, with other functionals' single points, 4 runs (64 atoms): 1,470 to 3,096 s each on 32 vCPUs (AMD EPYC 9755, Intel Xeon 6975P-C)."]}